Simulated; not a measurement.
{"formula": "MoNiP2", "space_group": "P6_3/mmc", "property": "surface energy and work function", "of": {"face": "(0 0 0 1)", "termination": "half a plane of Ni, with P at 1.25 Å beneath it as cut"}, "method": {"name": "r²SCAN on a slab", "program": "dft", "known_error": "In our r²SCAN tests, work functions were 0.2 eV too low on average and up to 0.7 (37 faces of 16 crystals), and five elements' mean surface energies within 21% of measurement; compounds' are untested."}, "notes": ["The slab has no spin, so any moment that Ni would take up at the face is left out.", "The surface stress is rough: in our test on one face of a metal, it went from 0.8 to 1.9 N/m with the mesh and the thickness.", "The cut leaves half of one plane on each side, and a face that ends in a whole plane can have very different values.", "The cut breaks 31.2 Ni–P (2.29 Å) and 10.4 Mo–Ni (2.78 Å) bonds per nm², for the two new faces together.", "The slab is bare and stoichiometric. A learned potential (PET-OMat) chose its cut and starting positions, from which r²SCAN relaxed it. A reconstruction may have been missed, and no other thickness was tried."], "values": {"surface_energy_J_per_m2": 1.97, "work_function_eV": 4.59, "tensile_surface_stress_averaged_over_directions_N_per_m": 2.9, "outer_atoms_move_out_from_slab_middle_A": {"Ni": -0.24}}, "structure": {"cell": {"a": 3.331, "c": 11.133}, "sites": [["Mo", "2b", 0, 0, 0.25], ["Ni", "2a", 0, 0, 0], ["P", "4f", "1/3", "2/3", 0.112]], "relaxed_in": "r²SCAN", "starting_structure": "a calculated one from the Materials Project", "slab": {"atoms": 16, "thickness_A": 11.1, "surface_cell": {"a": 3.33, "b": 5.77, "gamma": 90.0}}}, "ground_state": {"method": "r²SCAN", "program": "dft", "energy_above_hull_meV_per_atom": 0, "magnetic_order": "none"}, "notes_on_the_results": {"notes": ["Another cut of this face gives 1.97 J/m², as the mean of its two sides."]}, "run_times": {"this_property": ["The learned potential PET-OMat, first guess at the structure, which DFT may not use (8 atoms): 8 s on 4 vCPUs (AMD EPYC).", "The learned potential PET-OMat, screening and relaxations of candidate slabs, 3 runs (at most 112 atoms): from 17 s (1 face) to 3.0 min (14 faces) on 16 vCPUs (AMD EPYC), summing to 3.8 min.", "r²SCAN relaxation in a fixed cell, 3 runs (cell with vacuum): from 11 s (16 atoms, 77 k-points, 5 steps) to 60 s (48 atoms, 33 k-points, 6 steps) on 16 vCPUs, summing to 1.8 min.", "r²SCAN relaxation in a fixed cell (8 atoms, 121 k-points, cell with vacuum, 4 steps): 15 s on 4 vCPUs (AMD EPYC).", "r²SCAN single point, 4 runs: from 17 s (16 atoms, 170 k-points, cell with vacuum) to 1.8 min (48 atoms, 68 k-points, cell with vacuum) on 16 vCPUs, summing to 2.9 min.", "r²SCAN single point (8 atoms, 2,244 k-points): 5 s on one H100 GPU.", "r²SCAN single point, 3 runs (8 atoms): from 15 s (289 k-points, cell with vacuum) to 55 s (1,955 k-points) on 4 vCPUs, summing to 86 s.", "Together these used 2.4 vCPU-hours and 5 s of an H100.", "These runs were for 4 cuts of its faces together."]}}